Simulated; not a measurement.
{"formula": "KAs", "space_group": "P2_12_12_1", "property": "spin–orbit splittings at the band edges", "method": {"name": "r²SCAN with spin–orbit coupling", "program": "dft", "known_error": "In our tests on 11 semiconductors with no atom heavier than tellurium, r²SCAN's split-off energies were typically 5% under the measured ones (in Carrier and Wei, arXiv:cond-mat/0403409), while its gaps are usually too narrow, and its spin splittings have had only one test against measurement (Sakano et al., arXiv:1205.3005)."}, "notes": ["The bands, and so the gap, were made self-consistent with spin–orbit coupling, with no atom moved."], "caution": "The crystal's structure or ground state is in some doubt; see the notes after the results.", "values": {"r²SCAN_gap_without_the_coupling_eV": 1.02, "r²SCAN_gap_with_the_coupling_eV": 1.01, "valence_top_at": "Γ", "conduction_bottom_at": "Γ", "valence_spin_splitting_meV": 3, "valence_spin_splitting_coefficient_α_eV_Å": 0.2, "conduction_spin_splitting_meV": 0, "conduction_spin_splitting_coefficient_α_eV_Å": 0.1}, "structure": {"cell": {"a": 6.398, "b": 6.62, "c": 11.515}, "sites": [["K", "4a", 0.0962, 0.1072, 0.4172], ["K", "4a", 0.1714, 0.343, 0.7838], ["As", "4a", 0.0914, 0.5633, 0.5315], ["As", "4a", 0.1726, 0.1777, 0.1142]], "relaxed_in": "r²SCAN+rVV10", "starting_structure": "a measured one from the Crystallography Open Database"}, "ground_state": {"method": "r²SCAN+rVV10", "program": "dft", "energy_above_hull_meV_per_atom": 0, "magnetic_order": "none"}, "notes_on_the_results": {"notes": ["Without the coupling, neither edge is a threefold level that lies clear of the other bands, so no split-off energy is given.", "Spins at the valence edge: the band's two branches lie 3.4 meV apart. The edge lies 0.040 Å⁻¹ from Γ, where time reversal makes them meet, and under 1 meV higher than the band there. Near Γ they part by 2αk, with a linear coefficient α of 0.20 eV Å along [1 0 0] and 0.06 across it. The edge was found in a direction in which α is under 0.05 eV Å. The spins point towards the point or away from it, in a radial pattern, one way where k lies along [1 0 0] and the other way where it lies across that. Their component along any one axis makes up at most 88% of their squared length, with each direction of k weighted by its splitting squared. Rashba's pattern makes up 0% of the spins' squared length, with the same weights.", "Spins at the conduction edge: the band's two branches lie within 1 meV of each other. Near Γ they part by 2αk, with a linear coefficient α of 0.10 eV Å across [0 0 1] and next to nothing along it. The spins point towards the point or away from it, in a radial pattern. Their component along any one axis makes up at most 53% of their squared length, with each direction of k weighted by its splitting squared. Rashba's pattern makes up 0% of the spins' squared length, with the same weights.", "The remaining notes are on the crystal's structure and ground state.", "At its size, the gap in r²SCAN+rVV10 is typically 20 to 40% too narrow, by our tests, and can be under half the real one."]}, "run_times": {"this_property": ["r²SCAN single point, 2 runs (16 atoms): 14 s (18 k-points) and 24 s (90 k-points) on 4 vCPUs (AMD EPYC).", "r²SCAN single point with band energies (16 atoms, 18 k-points, bands at 57 k-points): 22 s on 16 vCPUs (AMD EPYC).", "r²SCAN single point with band energies (16 atoms, 18 k-points, bands at 4 k-points): 20 s on 4 vCPUs (AMD EPYC).", "r²SCAN+SOC single point with band energies (16 atoms, 18 k-points, with a search for the band edges over many further k-points): 2.0 min on 16 vCPUs (AMD EPYC).", "Together these used 41 vCPU-minutes."]}}